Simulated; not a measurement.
{"formula": "C8H11ClCoN3O5P", "space_group": "C2/m", "property": "effective masses", "method": {"name": "r²SCAN+rVV10 without spin–orbit coupling or phonons, as the bare bands' conductivity masses, averaged over each edge's carriers at 300 K", "program": "The DFT code and BoltzTraP2 26.3.1"}, "notes": ["The layers lie in the ab plane.", "A carrier's mass is the harmonic mean over directions.", "The distance to the next band is the least at one k-point, among the states within 0.1 eV of the edge.", "A density-of-states mass is that of one band with both spins which would hold as many carriers.", "The moments are held in their order, which a real crystal may have lost at 300 K. Another order, even of nearly the same energy, can halve or double a heavy mass.", "Values are capped at 50 mₑ. A heavier mass is only rough, and the interpolation's noise can make it far too light.", "Coordinates of k are in the reciprocal axes of the conventional cell.", "The remaining notes are on the crystal's structure and ground state.", "Without a U, the gap in r²SCAN+rVV10 of a compound with moments on an open d shell can be several times too narrow.", "r²SCAN+rVV10 can choose the wrong magnetic order, or give one to a crystal that really has none."], "caution": "Some of these results are doubtful; see the notes after them.", "values": {"electron_mass_mₑ": 23, "electron_masses_by_direction_mₑ": {"along b": 7.7, "across that direction": "over 50"}, "electron_mass_within_layers_mₑ": 15, "electron_density_of_states_mass_mₑ": 8.8, "effective_density_of_conduction_states_at_300_K_per_cm3": 6.5e+20, "conduction_bottom_at": "zone-boundary point k = (1, 0, 0)", "distance_to_the_next_conduction_band_of_its_spin_eV": 0.0, "distance_to_the_conduction_bottom_of_the_other_spin_eV": 0.39, "hole_mass_mₑ": 23, "hole_masses_by_direction_mₑ": {"along b": 9.8, "along a": 33, "normal to the ab plane": "over 50"}, "hole_mass_within_layers_mₑ": 15, "hole_density_of_states_mass_mₑ": 8.5, "effective_density_of_valence_states_at_300_K_per_cm3": 6.2e+20, "valence_top_at": "Γ", "distance_to_the_next_valence_band_of_its_spin_eV": 0.0, "distance_to_the_valence_top_of_the_other_spin_eV": 0.27}, "structure": {"cell": {"a": 20.755, "b": 7.373, "c": 8.321, "beta": 100.53}, "sites": [["Co", "4e", 0.25, 0.25, 0], ["C", "4i", 0.0286, 0, 0.2135], ["C", "4i", 0.0974, 0, 0.715], ["C", "8j", 0.002, 0.1642, 0.7657], ["C", "8j", 0.0648, 0.163, 0.7301], ["C", "8j", 0.1264, 0.1466, 0.1336], ["P", "4i", 0.1815, 0, 0.6875], ["O", "4i", 0.1751, 0, 0.4965], ["O", "4i", 0.2836, 0, 0.4002], ["O", "4i", 0.3994, 0, 0.6423], ["O", "8j", 0.214, 0.1738, 0.7592], ["N", "4i", 0.0908, 0, 0.1646], ["N", "8j", 0.18, 0.0927, 0.086], ["H", "4i", 0.2195, 0, 0.4573], ["H", "8j", 0.0218, 0.2926, 0.2224], ["H", "8j", 0.0895, 0.291, 0.72], ["H", "8j", 0.1259, 0.3998, 0.4107], ["H", "8j", 0.1131, 0.2866, 0.1448], ["H", "8j", 0.2137, 0.3922, 0.6677], ["Cl", "4i", 0.3265, 0, 0.0404]], "relaxed_in": "r²SCAN+rVV10", "starting_structure": "a measured one from the Crystallography Open Database"}, "ground_state": {"method": "r²SCAN+rVV10", "program": "dft", "energy_above_hull_meV_per_atom": 214, "magnetic_order": "ferromagnetic", "kind_of_order_is_decided_in_this_method": false}, "notes_on_the_results": {"notes": ["The conduction band comes within 0.02 eV of its bottom at Γ too.", "Electrons, whose edge lies at the zone-boundary point k = (1, 0, 0): 7.68 mₑ along b and over 1200 across that direction, with a harmonic mean of 22.8. Within the layers the mass runs from 7.68 mₑ along b to over 1200 along a, with a harmonic mean of 15.3, or 13.3 with the heavier counted as 50. Their band comes within 0.02 eV of that edge at Γ, where the gap counts as direct. Their density-of-states mass, that of one band with both spins which would hold as many carriers as all their valleys do, is 8.77 mₑ. At the edge's own wavevector, the next band of its spin lies 0.19 eV higher. Among the states within 0.1 eV of the edge, that vertical distance falls to zero. The other spin's edge lies about 0.39 eV higher.", "Holes, whose edge lies at Γ: 9.78 mₑ along b, 32.8 along a and 1800 normal to the ab plane, with a harmonic mean of 22.5. Within the layers the mass runs from 9.78 mₑ along b to 32.8 along a, with a harmonic mean of 15.1. Their density-of-states mass, that of one band with both spins which would hold as many carriers as all their valleys do, is 8.50 mₑ. At the edge's own wavevector, the next band of its spin lies 0.04 eV lower. Among the states within 0.1 eV of the edge, that vertical distance falls to zero. The other spin's edge lies about 0.27 eV lower.", "HSE06 puts the valence top in the other spin, so the holes' masses may differ from these.", "The gap of these bands, 1.58 eV, is well under HSE06's, 3.68, but HSE06 can overstate the gaps of such compounds, so either may be the nearer.", "The remaining notes are on the crystal's structure and ground state.", "The magnetic order is undecided, since the lowest states are too close to rank with confidence."], "on_the_method": {"known_error": "We have no test on magnets or on bands as narrow as its electrons' and holes', whose masses depend strongly on the functional, and whose real carriers often hop as small polarons."}}, "run_times": {"this_property": ["r²SCAN+rVV10 single point with band energies, 6 runs (60 atoms, 72 k-points, spin-polarised): from 55 s (bands at 1 k-point) to 4.0 min (bands at 320 k-points) on 16 vCPUs (AMD EPYC), summing to 12 min.", "BoltzTraP2, band interpolation and Boltzmann transport (60 atoms, 9 bands, 126 irreducible k-points): 3 s on 4 vCPUs (AMD EPYC).", "Together these used 3.2 vCPU-hours."]}}